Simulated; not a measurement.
{"formula": "Si", "space_group": "C2/m", "property": "refractive index and optical absorption", "method": {"name": "r²SCAN by independent particles, moved to HSE06's gap, without excitons, local fields, phonons or spin–orbit coupling", "program": "dft", "known_error": "In our tests on 54 crystals with direct gaps over 1.2 eV, it missed the refractive index measured below the gap by 3% on average, while Abbe numbers were about a quarter too high, and absorption near the edge was often only half the measured."}, "caution": "Some of these results are doubtful; see the notes after them.", "values": {"refractive_index_at_long_wavelengths": 3.37, "electronic_permittivity": 11.3, "refractive_index_at_589_nm": 3.86, "refractive_index_at_589_nm_by_polarisation": {"at 38° from a": 3.77, "along b": 3.79, "at 45° from c": 4.01}, "birefringence_at_long_wavelengths": 0.144, "birefringence_at_589_nm": 0.239, "abbe_number": null, "onset_of_direct_absorption_at_1_per_μm_eV": 2.21, "onset_above_band_gap_eV": 1.41, "onset_of_direct_absorption_at_10_per_μm_eV": 2.94, "direct_absorption_at_589_nm_per_μm": 0.78, "efficiency_of_an_ideal_solar_cell_0.5_μm_thick_by_direct_absorption_percent": 8.7}, "measured": ["Measured on Si (diamond, Fd-3m): electronic permittivity 11.7 (300 K).", "Measured on Si (Fd-3m): electronic permittivity 11.9 (optical frequency).", "Measured on Si (Fd-3m): refractive index 3.4 (infrared).", "Measured on Si (Fd-3m): refractive index 3.42 (mid-infrared).", "Measured on Si (Fd-3m): refractive index 3.42 (at 4000 nm).", "Measured on Si (Fd-3m): refractive index 3.48 (at 1550 nm).", "Measured on Si (Fd-3m): refractive index 3.42 (infrared)."], "structure": {"cell": {"a": 13.846, "b": 3.847, "c": 6.338, "beta": 96.8}, "sites": [["Si", "4i", 0.0556, 0, 0.3743], ["Si", "4i", 0.2128, 0, 0.5575], ["Si", "4i", 0.273, 0, 0.9146], ["Si", "4i", 0.441, 0, 0.8465]], "relaxed_in": "r²SCAN", "starting_structure": "a calculated one from the Alexandria database"}, "ground_state": {"method": "r²SCAN", "program": "dft", "energy_above_hull_meV_per_atom": 82, "magnetic_order": "none"}, "notes_on_the_results": {"notes": ["Every transition is moved up by 0.37 eV, which makes the least direct gap 1.10 eV, as in HSE06. The band gap in HSE06 is 0.81 eV, and without phonons nothing is absorbed between the two.", "The transition across r²SCAN's least direct gap, at Γ, is weak: its Kane energy 2|p|²/m is 0.26 eV, as a mean over polarisations. The first transition at that point whose mean Kane energy is 1 eV or more lies 1.91 eV higher.", "Direct absorption that is under 1 per μm, but can still matter in a thick piece, begins at the least direct gap of 1.10 eV.", "Some polarisation reaches 1 per μm at 2.08 eV, and at 2.28 eV all of them do, a spread of 0.20 eV. The first polarisation lies at 3° from a and the last at 23° from c, 63° apart.", "Up to 8 eV, the mean ε₂, smoothed, has a peak of 33 at 4.3 eV.", "Light of 589 nm lies above the direct gap, so the index there is the real part of a complex one, which we haven't tested and which can change fast with the wavelength. The mean index rises by 0.4502 from 656 to 486 nm, for an Abbe number of 6.4, which doesn't count, since the crystal absorbs at or near those wavelengths.", "Sunlight (AM1.5G) offers 53.9 mA/cm² above the band gap of 0.81 eV, of which a film 500 nm thick on a mirror, with no reflection at its front, absorbs 19.0 by direct transitions. With only the radiative loss of a perfect absorber with that gap, a film's efficiency would be 8.7%.", "The onsets share the error of HSE06's gap. In our tests on 27 semiconductors to which it gave under 1 eV, HSE06 missed the measured gap by 0.2 eV on average.", "The remaining notes are on the crystal's structure and ground state.", "Another structure of this formula, a measured one (COD 4104917) in space group Fd-3m, lies 82 meV per atom below the crystal.", "In r²SCAN, a gap as narrow as this crystal's is often half the real one, or less."]}, "run_times": {"this_property": ["HSE06 single point with band energies (8 atoms, 135 k-points, bands at 4 k-points): 15 s on 16 vCPUs (AMD EPYC).", "r²SCAN single point with independent-particle optics, 2 runs (8 atoms, 200 k-points): 9 s (1 k-point for the optics, 12 empty bands) and 3.9 min (33 empty bands) on 4 vCPUs (AMD EPYC).", "Together these used 20 vCPU-minutes."]}}